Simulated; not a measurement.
{"formula": "C16H13N3O", "space_group": "Pc", "property": "spin–orbit splittings at the band edges", "method": {"name": "r²SCAN with spin–orbit coupling", "program": "dft", "known_error": "In our tests on 11 semiconductors with no atom heavier than tellurium, r²SCAN's split-off energies were typically 5% under the measured ones (in Carrier and Wei, arXiv:cond-mat/0403409), while its gaps are usually too narrow, and its spin splittings have had only one test against measurement (Sakano et al., arXiv:1205.3005)."}, "notes": ["The bands, and so the gap, were made self-consistent with spin–orbit coupling, with no atom moved.", "Coordinates of k are in the reciprocal axes of the conventional cell.", "The remaining notes are on the crystal's structure and ground state.", "In a crystal of molecules, the gap in r²SCAN+rVV10 was typically 35 to 45% narrower than by G₀W₀ in our tests."], "values": {"r²SCAN_gap_without_the_coupling_eV": 2.68, "r²SCAN_gap_with_the_coupling_eV": 2.68, "valence_top_at": "zone-boundary point k = (0.5, 0.5, 0)", "conduction_bottom_at": "zone-boundary point k = (0.5, 0, 0)", "valence_spin_splitting_meV": 0, "valence_spin_splitting_coefficient_α_eV_Å": "under 0.05", "conduction_spin_splitting_meV": 0, "conduction_spin_splitting_coefficient_α_eV_Å": "under 0.05"}, "structure": {"cell": {"a": 12.252, "b": 4.574, "c": 10.827, "beta": 97.31}, "sites": [["C", "2a", 0, 0.0193, 0], ["C", "2a", 0.005, 0.4638, 0.7498], ["C", "2a", 0.0444, 0.3366, 0.3443], ["C", "2a", 0.1097, 0.0859, 0.0261], ["C", "2a", 0.1576, 0.2656, 0.3752], ["C", "2a", 0.189, 0.0578, 0.465], ["C", "2a", 0.312, 0.2547, 0.2541], ["C", "2a", 0.4647, 0.3243, 0.1304], ["C", "2a", 0.4823, 0.4603, 0.0194], ["C", "2a", 0.5365, 0.1056, 0.1806], ["C", "2a", 0.571, 0.3792, 0.9591], ["C", "2a", 0.6243, 0.0247, 0.1185], ["C", "2a", 0.6425, 0.1598, 0.0078], ["C", "2a", 0.8229, 0.4403, 0.2969], ["C", "2a", 0.8941, 0.4144, 0.7248], ["C", "2a", 0.9651, 0.1946, 0.4098], ["H", "2a", 0.0617, 0.3513, 0.6968], ["H", "2a", 0.1362, 0.2526, 0.0943], ["H", "2a", 0.2356, 0.3715, 0.8037], ["H", "2a", 0.2753, 0.0041, 0.4882], ["H", "2a", 0.3642, 0.3539, 0.6928], ["H", "2a", 0.4272, 0.3665, 0.4822], ["H", "2a", 0.5241, 0.0027, 0.2678], ["H", "2a", 0.584, 0.4907, 0.8738], ["H", "2a", 0.6792, 0.1467, 0.6574], ["H", "2a", 0.7112, 0.0913, 0.9604], ["H", "2a", 0.7348, 0.4788, 0.279], ["H", "2a", 0.861, 0.2679, 0.6507], ["H", "2a", 0.9382, 0.1314, 0.0457], ["O", "2a", 0.3166, 0.0157, 0.7562], ["N", "2a", 0.2363, 0.4066, 0.3118], ["N", "2a", 0.3777, 0.4258, 0.1923], ["N", "2a", 0.8556, 0.2526, 0.386]], "relaxed_in": "r²SCAN+rVV10", "starting_structure": "a measured one from the Crystallography Open Database"}, "ground_state": {"method": "r²SCAN+rVV10", "program": "dft", "energy_above_hull_meV_per_atom": 173, "magnetic_order": "none"}, "notes_on_the_results": {"notes": ["Without the coupling, neither edge is a threefold level that lies clear of the other bands, so no split-off energy is given.", "Spins at the valence edge: the band's two branches lie within 1 meV of each other. Near the zone-boundary point k = (0.5, 0.5, 0) they have no splitting that is linear in k, or one with a coefficient under 0.05 eV Å.", "Spins at the conduction edge: the band's two branches lie within 1 meV of each other. Near the zone-boundary point k = (0.5, 0, 0) they have no splitting that is linear in k, or one with a coefficient under 0.05 eV Å.", "The remaining notes are on the crystal's structure and ground state.", "Its volume ends 7% smaller than in the measured structure from which it began. The calculation leaves out thermal and zero-point expansion."]}, "run_times": {"this_property": ["r²SCAN single point, 2 runs (66 atoms): 15 s (16 k-points) and 33 s (72 k-points) on 16 vCPUs (Intel Xeon).", "r²SCAN single point with band energies, 3 runs (66 atoms, 16 k-points): from 18 s (bands at 10 k-points) to 38 s (bands at 54 k-points) on 16 vCPUs (Intel Xeon), summing to 77 s.", "r²SCAN+SOC single point with band energies (66 atoms, 16 k-points, with a search for the band edges over many further k-points): 91 s on 16 vCPUs (AMD EPYC).", "Together these used 58 vCPU-minutes."]}}